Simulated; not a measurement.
{"material": "amorphous Ge₂₃Se₄₆S₃₁", "nominal_atomic_percent": {"Ge": 23.0, "S": 31.0, "Se": 46.0}, "how_its_cells_were_made": "A learned potential (a NEP) cooled 6 melts of about 100 atoms (starting temperature 1200 K) at 0.7 K/ps, under 0.3 GPa, and another, PET-MAD, annealed them. VASP, in r²SCAN+rVV10 without spin, then relaxed each glass's atoms and volume at 0 K. The melts were cooled under a load, which was chosen to bring six trial glasses near their measured densities. So fast a quench leaves more disorder than a real glass has, and the composition may really crystallise or unmix.", "cell": "Number 5 of 6. One cell's values scatter about the glass's.", "atoms_in_the_cell": {"Ge": 23, "S": 31, "Se": 46}, "structure": {"method": "A learned potential's quench, last relaxed in r²SCAN+rVV10 by our DFT code.", "cubic_cell_side_angstrom": 14.527, "positions_angstrom": {"Ge": [[10.68, 4.77, 3.71], [8.39, 0.16, 11.84], [5.24, 8.83, 5.08], [9.93, 12.54, 6.89], [4.4, 4.0, 9.03], [3.67, 5.14, 12.02], [0.65, 12.94, 1.78], [1.13, 10.74, 7.07], [10.2, 6.75, 1.49], [3.48, 8.09, 13.79], [9.42, 2.25, 0.26], [9.86, 0.51, 8.83], [13.85, 7.24, 11.44], [5.75, 12.47, 11.95], [0.14, 8.72, 8.97], [10.74, 6.11, 10.23], [0.41, 13.35, 12.93], [3.05, 11.59, 14.13], [4.78, 5.5, 6.46], [3.74, 2.85, 4.49], [10.55, 11.68, 4.08], [7.02, 11.32, 3.16], [8.85, 5.12, 12.96]], "S": [[13.73, 9.56, 7.13], [2.19, 11.3, 1.65], [11.9, 6.4, 12.1], [11.65, 4.36, 9.15], [8.37, 13.52, 8.12], [13.98, 5.83, 4.44], [4.61, 9.99, 14.05], [5.9, 12.45, 1.55], [1.15, 14.44, 0.21], [13.25, 8.14, 1.87], [2.19, 9.56, 8.64], [7.85, 3.62, 1.09], [5.5, 4.55, 10.9], [11.54, 13.87, 9.75], [10.88, 7.78, 8.77], [13.68, 1.7, 12.47], [10.04, 3.87, 7.87], [8.63, 5.78, 10.83], [8.95, 7.0, 14.17], [2.76, 2.07, 6.33], [0.42, 6.51, 13.3], [11.33, 8.72, 1.56], [3.73, 5.1, 4.54], [1.0, 13.91, 3.78], [13.7, 9.39, 10.89], [5.92, 10.56, 6.35], [3.31, 5.73, 8.13], [4.74, 13.85, 2.46], [8.44, 0.37, 14.08], [6.21, 7.19, 6.26], [6.14, 12.15, 5.08]], "Se": [[11.81, 0.54, 12.8], [9.02, 6.46, 3.54], [10.78, 1.48, 2.07], [9.57, 2.63, 3.7], [10.64, 3.56, 13.22], [9.2, 1.96, 10.53], [10.22, 13.87, 4.95], [11.76, 4.99, 1.63], [9.2, 11.53, 2.16], [11.93, 12.33, 8.19], [10.03, 9.49, 9.89], [2.91, 2.31, 9.8], [2.87, 8.58, 4.71], [12.63, 12.87, 13.29], [7.96, 9.67, 8.81], [2.55, 2.31, 2.48], [10.66, 1.94, 7.06], [4.81, 6.62, 0.55], [0.13, 6.41, 9.37], [6.95, 3.84, 13.57], [12.21, 5.09, 5.54], [12.85, 11.2, 3.86], [9.68, 10.4, 5.91], [3.56, 4.76, 14.36], [4.19, 13.52, 13.42], [3.47, 7.45, 11.52], [0.68, 12.99, 7.69], [1.34, 11.25, 12.5], [1.19, 8.19, 14.48], [6.06, 3.69, 7.35], [2.92, 13.59, 8.21], [12.93, 12.13, 1.6], [2.26, 10.82, 4.99], [6.5, 9.02, 3.07], [5.92, 1.21, 2.21], [6.22, 9.1, 10.32], [9.35, 12.51, 11.57], [0.55, 1.5, 3.38], [4.87, 10.99, 10.28], [1.83, 3.87, 11.21], [7.7, 11.62, 13.03], [5.98, 1.99, 4.42], [6.22, 0.04, 10.94], [3.86, 0.07, 6.35], [0.36, 0.41, 11.16], [13.68, 7.99, 4.05]]}}, "density": {"method": "The volume that VASP's r²SCAN+rVV10 gave after the learned potential's quench.", "known_error": "It was about 4% under the measured density in 32 chalcogenide glasses and films.", "g_per_cm3": 3.41}, "thermal_conductivity": {"method": "Calculated by the harmonic theory of Allen and Feldman, in r²SCAN+rVV10 without spin, by our plane-wave PAW DFT code. That relaxed the cell's atoms again at its volume, to 0.003 eV/Å, and found its force constants by perturbation theory, at 300 eV and Γ. They were interpolated to 4×4×4 wavevectors, with the long-ranged forces of the Born charges. A mode's diffusivity sums its couplings to the others by the heat flux, and we gave that sum's delta function a Gaussian's standard deviation of 0.48 meV, which is four spacings of the lower half of the modes. The modes have Bose–Einstein statistics, and the structure is frozen at every temperature. Anharmonicity, the long free paths of sound waves, any electrons' heat and a film's interfaces are left out.", "known_error": "It usually reads low, and it failed its check on changes. For about 35 chalcogenide glasses and films at room temperature, it gave a median of about 0.75 of the measured value, and 0.6 to 1.15 for eight in ten. Most bulk selenides read about 0.7, as did Ge₂Sb₂Te₅, the best-measured film, while one laboratory's films and two Te-rich glasses mostly read high. It followed the changes among bulk Ge–Ga–Se glasses, but among like tellurides it did worse than assuming none. Other temperatures are unchecked, and many such glasses soften or crystallise below 600 K.", "at_300_k_w_per_m_k": 0.126, "along_x_y_and_z_at_300_k_w_per_m_k": [0.119, 0.138, 0.12], "by_temperature_w_per_m_k": {"100 K": 0.112, "150 K": 0.119, "200 K": 0.123, "250 K": 0.125, "300 K": 0.126, "400 K": 0.127, "500 K": 0.128, "600 K": 0.128}}, "dielectric_response": {"method": "Perturbation theory in r²SCAN+rVV10 by our DFT code, on one shifted k-point, with the ions' part from the harmonic modes at Γ. One soft mode can dominate that part in a cell.", "known_error": "These weren't checked against measurements, and defect levels in a quenched cell's gap can inflate them. In 99 chalcogenide cells the electronic constant was a median 6% above that of a method in VASP, and the static one 9%.", "electronic_dielectric_constant": 5.2, "static_dielectric_constant": 6.69, "mean_born_charges_e": {"Ge": 2.37, "S": -1.01, "Se": -0.5}}, "run_times": ["r²SCAN+rVV10 relaxation, perturbation theory with a field and Allen–Feldman sums in our DFT code (100 atoms): 872 s on 16 vCPUs (AMD EPYC)."]}